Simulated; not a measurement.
{"formula": "K2YbHgF6", "space_group": "C2", "property": "relaxed structure and formation energy", "method": {"name": "r²SCAN", "program": "dft", "known_error": "On oxides and halides in our tests, it missed measured formation enthalpies by 0.07 eV per atom and volumes by 1% on average. Its competing phases and elements may have used any of our builds. Put on one zero, their energies agreed within 0.13 meV per atom in nine of ten, but about one magnetic run in fifty ended in another state."}, "notes": ["A learned potential took the relaxation's first steps, and DFT finished it. No distortion of lower symmetry was looked for, except any that an order of spins or orbitals brings, so the crystal may be unstable against one.", "The hull is built from a list of measured and predicted phases of these elements, in the same method. Most of those were relaxed by a learned potential and then loosely by DFT, which in a few left the potential's cell as it was.", "A label such as F1 counts that element's sites, in the structure's order.", "The formation energy is relative to bcc K, fcc Yb, solid Hg and F₂ molecules.", "Our list of phases has no other structure of this formula, so none was compared.", "r²SCAN binds trivalent Yb too weakly, by about 0.6 eV for each Yb atom beyond its usual error, and divalent YbCl₂ by 0.4, in our tests against measurement. It also puts Yb's filled 4f levels too high, which narrows the gap of a compound of divalent Yb or closes it.", "r²SCAN can give a metal moments that are too large, or that the real one lacks, and can choose the wrong order."], "caution": "Some of these results are doubtful; see the notes after them.", "values": {"formation_energy_eV_per_atom": -2.979, "energy_above_hull_meV_per_atom": 181, "cohesive_energy_eV_per_atom": 3.92, "band_gap_eV": 0.0, "states_at_fermi_level_per_eV_per_atom": 0.15, "unenhanced_sommerfeld_coefficient_mJ_per_K2_per_mol_of_atoms": 0.36, "density_g_per_cm3": 5.15, "volume_Å3_per_atom": 18.25, "magnetic_order": "ferrimagnetic", "kind_of_order_is_decided_in_this_method": false, "net_moment_μB_per_formula_unit": 0.0, "formation_energy_with_spin_orbit_eV_per_atom": -2.98, "band_gap_with_spin_orbit_eV": 0.0, "states_at_fermi_level_with_spin_orbit_per_eV_per_atom": 0.23, "dimensions_of_bonding": 3, "is_polar": true, "nearest_neighbours_Å": {"Yb–F": 2.14, "Hg–F": 2.5, "K–F": 2.62}, "neighbours": {"K": "6 F at 2.62 to 2.88 Å", "Yb": "6 F (2 at 2.14 and 4 at 2.16 Å) [YbF₆ octahedron, angles 84 to 98°]", "Hg": "6 F (2 at 2.50, 2 at 2.56 and 2 at 2.62 Å) [HgF₆ octahedron, angles 83 to 99°]", "F1": "1 Yb at 2.14 Å, 1 Hg at 2.56 Å and 2 K at 2.73 Å", "F2": "1 Yb at 2.16 Å, 1 Hg at 2.50 Å and 2 K at 2.67 and 2.73 Å", "F3": "1 Yb at 2.16 Å, 1 Hg at 2.62 Å and 2 K at 2.62 and 2.88 Å"}, "shortest_distances_of_other_pairs_Å": {"K–Yb": 3.76, "K–Hg": 3.8}, "lowest_mixture_of_other_formulas": [{"formula": "K2YbF5", "space_group": "Pnma", "share_of_atoms": 0.8, "formation_energy_eV_per_atom": -3.611, "structure_is_by_analogy": true}, {"formula": "HgF", "space_group": "I4/mmm", "share_of_atoms": 0.2, "formation_energy_eV_per_atom": -1.358, "structure_is_from": "the Materials Project"}], "energy_above_that_mixture_meV_per_atom": 181}, "structure": {"cell": {"a": 10.939, "b": 6.323, "c": 6.439, "beta": 124.96}, "sites": [["K", "4c", 0.2495, 0, 0.2305], ["Yb", "2a", 0, 0.5218, 0], ["Hg", "2b", 0, 0.0158, 0.5], ["F", "4c", 0.0684, 0.2799, 0.8536], ["F", "4c", 0.0703, 0.7468, 0.8361], ["F", "4c", 0.2214, 0.5678, 0.3412]], "relaxed_in": "r²SCAN", "before_relaxation": {"source": "a calculated one from the Open Quantum Materials Database", "space_group": "I4/m", "cell": {"a": 5.962, "c": 8.909}, "sites": [["K", "4d", 0, 0.5, 0.25], ["Yb", "2a", 0, 0, 0], ["Hg", "2b", 0, 0, 0.5], ["F", "4e", 0, 0, 0.2421], ["F", "8h", 0.1637, 0.3229, 0]]}}, "notes_on_the_results": {"notes": ["The values with spin–orbit coupling rest on a further run, with no atom moved and the spins started along c. All the others leave it out. The coupling's change in the states at the Fermi level is only rough, above all near a band's edge, since its tetrahedra aren't corrected for the bands' curvature. The states vary steeply with energy near the Fermi level, so their average can be far from the density at that level itself.", "The states at the Fermi level are averaged over about 0.1 eV. Its bands overlap so little that this average may be what gives it most of them, so they and the Sommerfeld coefficient are only rough.", "The crystal's relaxation began in space group I4/m with 10 atoms in the primitive cell, and didn't keep that symmetry.", "Through its 6 F, Yb shares corners with 6 Hg. Through its 6 F, Hg shares corners with 6 Yb. That count leaves out K.", "The magnetic order is undecided, since the lowest states are too close to rank with confidence.", "Any gap is under 0.05 eV, as the valence and conduction bands touch or nearly do. They are at most 0.01 eV apart.", "With spin–orbit coupling it has no gap, as the valence and conduction bands, of both spins together, touch. Without it there is none, as they touch.", "With an open 4f shell on Yb, the crystal may really have a gap: in our tests r²SCAN left none in NaYbS₂, to which HSE06 gave 2.2 eV."]}, "run_times": {"relaxation_and_ground_state": ["The learned potential PET-MAD, first guess at the structure, which DFT may not use (10 atoms): 9 s on 4 vCPUs (AMD EPYC).", "r²SCAN single point, 15 runs (spin-polarised): from 18 s (10 atoms, 128 k-points, light settings) to 18 min (20 atoms, 96 k-points, light settings) on 4 vCPUs, summing to 1.8 h.", "r²SCAN single point, 8 runs (20 atoms, spin-polarised): from 39 s (64 k-points, light settings) to 6.0 min (256 k-points) on 16 vCPUs, summing to 19 min.", "r²SCAN single point (20 atoms, 256 k-points, spin-polarised): 34 min on 32 vCPUs (Intel Xeon).", "r²SCAN relaxation, 9 runs (spin-polarised): from 81 s (10 atoms, 6×6×6 k-mesh, 4 steps) to 20 min (20 atoms, 96 k-points, 15 steps) on 16 vCPUs (Intel Xeon), summing to 55 min.", "r²SCAN single point (10 atoms, 5×5×5 k-mesh, light settings): 10 s on 4 vCPUs (Intel Xeon).", "r²SCAN single point, 5 runs (spin-polarised): from 11 s (20 atoms, 64 k-points, light settings) to 51 s (10 atoms, 8×8×8 k-mesh) on 16 vCPUs (Intel Xeon), summing to 2.5 min.", "r²SCAN relaxation, 5 runs (20 atoms, spin-polarised): from 56 s (108 k-points, 2 steps) to 5.5 min (256 k-points, 5 steps) on 16 vCPUs (Intel Xeon), summing to 10 min.", "r²SCAN single point with band energies, 3 runs (10 atoms, 8×8×8 k-mesh, spin-polarised): from 49 s (bands at 29 k-points) to 2.2 min (bands at 655 k-points) on 16 vCPUs, summing to 4.4 min.", "r²SCAN single point with density of states (10 atoms, 5×5×5 k-mesh, 10×10×10 k-mesh for the density of states, spin-polarised): 4.5 min on 16 vCPUs (Intel Xeon).", "r²SCAN+SOC single point with density of states (10 atoms, 5×5×5 k-mesh, 10×10×10 k-mesh for the density of states): 18 min on 16 vCPUs (Intel Xeon).", "r²SCAN+SOC single point with band energies (10 atoms, 5×5×5 k-mesh, bands at 19 k-points): 87 s on 16 vCPUs (Intel Xeon).", "Together these used 56 vCPU-hours."]}}